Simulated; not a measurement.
{"formula": "InGa3N4", "space_group": "Cm", "property": "piezoelectric response", "method": {"name": "r²SCAN, from the Berry phases and stresses of strained cells, the Born charges and the vibrations at Γ, at 0 K", "program": "dft", "known_error": "In our tests of r²SCAN on three crystals like wurtzite, d₃₃ was 2 to 20% from the measured one, and a soft crystal's coefficients, or those whose electrons' and atoms' parts largely cancel, can be much further off."}, "notes": ["The coefficients are the independent ones of one domain, in Voigt's notation, with x along a and y in the plane of a and b. e is for a held strain, and d for a free crystal.", "The remaining notes are on the crystal's structure and ground state.", "The gap in r²SCAN is typically 20 to 30% too narrow, by our tests."], "values": {"largest_longitudinal_e_C_per_m2": 0.79, "largest_longitudinal_d_pC_per_N": 3.3, "largest_shear_d_pC_per_N": 6.1, "size_of_hydrostatic_d_pC_per_N": 0.4, "largest_longitudinal_g_mV_m_per_N": 33.2, "largest_thickness_coupling_k2_percent": 1.7, "largest_shear_thickness_coupling_k2_percent": 3.8, "largest_clamped_film_e31f_C_per_m2": 0.71, "largest_harvesting_figure_GPa": 4.9, "e_C_per_m2": {"e11": 0.28, "e12": -0.27, "e13": -0.16, "e15": 0.63, "e24": -0.46, "e26": -0.15, "e31": 0.52, "e32": -0.37, "e33": -0.08, "e35": -0.05}, "d_pC_per_N": {"d11": 0.8, "d12": -0.8, "d13": -0.4, "d15": 5.9, "d24": -5.3, "d26": -2.1, "d31": 2.6, "d32": -1.8, "d33": -0.7, "d35": -1.3}, "elastic_constants_GPa": {"C11": 315, "C12": 101, "C13": 123, "C22": 310, "C23": 116, "C33": 295, "C44": 88.0, "C55": 102, "C66": 81.5, "C15": 24.8, "C25": -10.7, "C35": -7.8, "C46": -5.2}}, "structure": {"cell": {"a": 12.063, "b": 3.266, "c": 5.681, "beta": 117.8}, "sites": [["In", "2a", 0, 0, 0], ["Ga", "2a", 0.2459, 0, 0.5812], ["Ga", "2a", 0.4981, 0, 0.5038], ["Ga", "2a", 0.7542, 0, 0.0913], ["N", "2a", 0.1994, 0, 0.1997], ["N", "2a", 0.4265, 0, 0.7427], ["N", "2a", 0.6864, 0, 0.6925], ["N", "2a", 0.9374, 0, 0.2919]], "relaxed_in": "r²SCAN", "starting_structure": "an ordered model of a disordered alloy, made by putting other elements into a structure from the Materials Project or the Crystallography Open Database and relaxing it with the learned potential PET-OMat"}, "ground_state": {"method": "r²SCAN", "program": "dft", "energy_above_hull_meV_per_atom": 55, "magnetic_order": "none"}, "notes_on_the_results": {"notes": ["The longitudinal e is largest in size along (x, y, z) = (0.88, 0.00, 0.47), at +0.79 C/m². Of that, −0.88 comes from the electrons with the atoms held, and +1.67 from the atoms' shifts, to which the vibration at 502 cm⁻¹ (85% N and 15% Ga, by kinetic energy) gives +1.12.", "A plate's most nearly longitudinal thickness vibration has a coupling k² of up to 1.7%, with the plate's normal along (x, y, z) = (0.88, 0.00, 0.47). Along it, the static permittivity with the cell held is 11.4, and the stiffness against stretching is 347 GPa. A shear thickness vibration's k² is up to 3.8%, with the normal along (x, y, z) = (−0.99, 0.00, 0.13). Its motion is along (x, y, z) = (0.02, 0.00, 1.00), with an e of 0.65 C/m² in size and a stiffness at zero field of 107 GPa. The static permittivity along that normal is 11.1.", "In a film that its substrate holds in the plane, the transverse coefficient e₃₁,f, which is the charge on its faces for a stretch in the plane, is up to 0.71 C/m² in size, with the film's normal along (x, y, z) = (0.90, 0.08, 0.42). With that normal, e₃₁,f is −0.71 C/m² for a stretch along (x, y, z) = (−0.43, 0.29, 0.86), against −0.58 for one across that. Of the −0.71, +0.67 comes from the electrons with the atoms held, and −1.38 from the atoms' shifts, to which the vibration at 502 cm⁻¹ (85% N and 15% Ga, by kinetic energy) gives −0.72. The harvesting figure e₃₁,f²/ε is up to 4.9 GPa, with the normal along (x, y, z) = (0.90, 0.08, 0.42), where the film's relative permittivity is 11.7.", "In size, the largest longitudinal d is 3.3 pC/N, along (x, y, z) = (0.88, 0.00, 0.48). The largest voltage coefficient g of a plate with electrodes on its faces, which is d over the free crystal's permittivity, both along its normal, is 33.2 mV m/N, along (x, y, z) = (−0.77, 0.00, 0.64). The largest shear coefficient of any cut is 6.1 pC/N in size, with the field along (x, y, z) = (−1.00, 0.00, 0.09), and the shear in a plane that contains the field. The hydrostatic coefficient, which is the polarisation that an equal pressure on all sides gives, is 0.4 pC/N in size."]}, "run_times": {"this_property": ["r²SCAN DFPT Γ-point phonons, permittivity and Born charges with their ground state (8 atoms, 240 k-points, 1,080-point k-mesh for the density and further k-points of its own for the field's response): 61 s on 16 vCPUs (AMD EPYC).", "r²SCAN single point with Berry-phase polarisation, 5 runs (8 atoms, 600 k-points): 52 to 55 s each on 4 vCPUs (AMD EPYC), summing to 4.5 min.", "r²SCAN single point with Berry-phase polarisation, 4 runs (8 atoms, 600 k-points): 22 to 32 s each on 16 vCPUs, summing to 1.8 min.", "Together these used 62 vCPU-minutes."]}}